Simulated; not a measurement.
{"formula": "PdPt3", "space_group": "Cmmm", "property": "magnetic ground state among collinear orders", "method": {"name": "r²SCAN", "program": "dft", "known_error": "On metals with no moment on V to Ni or in an f shell in our tests, it told rightly whether a magnet has a net moment or is an antiferromagnet in 4 of 7, gave moments to 7 of 18 that have no magnetic order, and made weak magnets' moments several times too large. Its competing phases and elements may have used any of our builds. Put on one zero, their energies agreed within 0.13 meV per atom in nine of ten, but about one magnetic run in fifty ended in another state."}, "notes": ["The moments are spins alone, and a site's is that within a sphere whose radius is about 0.4 of its atom's shortest bond.", "A label such as Pt1 counts that element's sites, in the structure's order.", "The values with spin–orbit coupling rest on a further run, with no atom moved and the spins started along c. All the others leave it out."], "caution": "Some of these results are doubtful; see the notes after them.", "structure": {"cell": {"a": 5.571, "b": 7.857, "c": 2.773}, "sites": [["Pd", "2a", 0, 0, 0], ["Pt", "2b", 0.5, 0, 0], ["Pt", "4f", 0.25, 0.25, 0.5]], "relaxed_in": "r²SCAN", "starting_structure": "a calculated one from the Alexandria database"}, "values": {"magnetic_order": "ferromagnetic", "kind_of_order_is_decided_in_this_method": false, "net_moment_μB_per_formula_unit": 0.71, "magnetisation_T": 0.14, "site_moments_μB": {"Pd": 0.21, "Pt1": 0.16, "Pt2": 0.18}, "spin_polarisation_at_fermi_level_percent": -15, "with_spin_orbit": {"sizes_of_spin_moments_μB": {"Pd": 0.0, "Pt": 0.0}, "net_spin_moment_μB_per_formula_unit": 0.0}, "without_it_on_the_same_k_points": {"sizes_of_spin_moments_μB": {"Pd": 0.24, "Pt": 0.2}, "net_spin_moment_μB_per_formula_unit": 0.81}, "list_of_orders": [{"order": "parallel spins", "energy_meV_per_magnetic_atom": 0}, {"order": "no moments", "energy_meV_per_magnetic_atom": 0.4}]}, "ground_state": {"method": "r²SCAN", "program": "dft", "energy_above_hull_meV_per_atom": 0}, "notes_on_the_results": {"notes": ["By their coarse meshes of k-points, the list's energies can be several meV off.", "The polarisation is averaged over about 0.1 eV, and is negative since it favours the minority spin.", "The magnetic order is undecided, since the lowest states are too close to rank with confidence. One of them has no moments, and the values are for another. DFT often gives a metal weak moments that the real one lacks, so this one's may not be real.", "This is the lowest state found from 19 collinear starts. The list's distances and energies, per Pd or Pt atom, are from rougher runs with fewer k-points, on the structure relaxed from parallel spins. With the two compared states relaxed and with the full k-points, the best other state lies 0.4 meV per Pd or Pt atom higher.", "Its states at the Fermi level have no value with spin–orbit coupling, since the ground state and the further runs with it and without it don't all have the same net moment, which may or may not be the coupling's doing.", "The moments vanish in a run with spin–orbit coupling, so the magnetic order that is given may exist only without it."]}}